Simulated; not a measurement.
{"material": "ScNi on Si(110)", "family": "metallic compounds on silicon and germanium", "design": {"semiconductor": "Si", "face": "(110)", "contact": "ScNi"}, "name": "ScNi on Si(110)", "semiconductor": "Si", "semiconductor_face": "(110)", "contact": "ScNi", "contact_structure": "relaxed from COD 1523178", "contact_space_group": "Pm-3m", "spin": "none, so any magnetic order is left out", "terminating_element": null, "segregated_element": null, "method": "Periodic cells of alternating semiconductor and contact, each with two interfaces and its own orientation of the contact, which takes the strain. The learned potential PET-MAD chose each cell's endings and arrangement. Our DFT code then relaxed all but the semiconductor's middle in r²SCAN (PAW, 480 eV). A barrier joins r²SCAN's Fermi level to the bulk's HSE06 band edges through the electrostatic potential in that middle, with spin–orbit coupling in the valence edge. It and the interface energy are means of the cell's two interfaces. The interface energy is against the bulk semiconductor and the strained contact, whose strain energy is the learned potential's, at the chemical potentials given, which are in the middle of any range that is left free, and against the pure element for any added atoms. That with no reservoir has each cell at the potentials that favour it least, of those that the two crystals allow. A relaxation has settled once its forces are under 0.12 eV/Å and the next step promises under 0.03 eV, or once they are under 0.35 eV/Å and two steps have gained under 0.03 eV.", "check_against_measurements": {"summary": "This method failed its comparison with measurements on such contacts. Against published barriers of 12 compound contacts on Si and Ge, half of them sputtered nitrides and most with one reading, it was 0.30 eV off (root mean square). The difference between two contacts was 0.36 eV off, which is worse than the 0.26 eV of predicting none, and had the right sign in only 7 of 18 pairs that differ by 0.2 eV or more. Three of the nitrides, including the worst miss, had an amorphous layer at the interface, which the calculation lacks, but it fails without them too. SiGe and interface energies are unchecked. So these values are this method's, and aren't known to be a real contact's.", "properties": {}}, "notes": ["every interface is clean and at 0 K; the search lets the outer 3 to 4 Å of each crystal mix, which for a reactive metal can take up most or all of the contact, as that may be only 11 Å thick", "the search is short and can miss the lowest arrangement, and the barriers have no image lowering or band bending", "the k-mesh is shifted to leave out the zone's centre, so states at a band's very edge aren't sampled; a negative barrier means that the Fermi level lies in the band, and its size is rough", "VASP supplied the band edges' small steps from the k-mesh to the true extrema, and the spin–orbit shift"], "caution": "Some of these results are doubtful; see the notes after them.", "electron_barrier_eV": 0.19, "hole_barrier_eV": 0.93, "hse06_band_gap_eV": 1.12, "interface_energy_J_per_m2": -0.49, "interface_energy_with_no_reservoir_J_per_m2": -0.38, "values_are": "means over the cells", "cells_without_a_result": 0, "barrier_standard_error_eV": 0.11, "barrier_standard_error_is": "from the difference between a cell's two interfaces", "chemical_potentials_against_the_elements_eV": {"Si": 0.0, "Sc": -0.49, "Ni": -0.49}, "cells": [{"contact_face": "(110)", "contact_strains_percent": [-0.2, -0.2], "area_angstrom2": 41.8, "formula": "Ni17Sc18Si51", "electron_barrier_eV": 0.26, "hole_barrier_eV": 0.86, "interface_energy_J_per_m2": -0.58, "depth_of_the_deepest_atom_whose_bonding_differs_from_the_bulks_angstrom": 3.9, "k_mesh": [6, 4, 1], "largest_force_eV_per_angstrom": 0.056, "relaxation_settled": true, "thickest_mixed_layer_angstrom": 4.1, "contact_atoms": 35, "contact_atoms_over_3.6_angstrom_from_the_semiconductors": 13, "structure_from_the_learned_potential": {"lattice_angstrom": [[0.0, 5.44, 0.0], [-7.693, 0.0, 0.0], [-2.298, -1.634, 36.062]], "species": ["Ni", "Sc", "Sc", "Ni", "Ni", "Sc", "Si", "Si", "Si", "Si", "Ni", "Sc", "Ni", "Ni", "Si", "Sc", "Si", "Si", "Si", "Si", "Si", "Si", "Si", "Si", "Si", "Si", "Si", "Si", "Si", "Si", "Si", "Si", "Si", "Si", "Si", "Si", "Si", "Si", "Si", "Si", "Si", "Si", "Si", "Si", "Si", "Si", "Si", "Si", "Si", "Si", "Si", "Si", "Si", "Si", "Si", "Sc", "Si", "Si", "Sc", "Si", "Si", "Si", "Ni", "Sc", "Ni", "Si", "Sc", "Si", "Sc", "Ni", "Sc", "Ni", "Sc", "Ni", "Sc", "Sc", "Sc", "Ni", "Ni", "Ni", "Sc", "Sc", "Sc", "Ni", "Ni", "Ni"], "cartesian_positions_angstrom": [[-0.564, 0.476, -14.513], [-3.19, 1.228, -14.439], [-5.752, 4.961, -14.436], [-3.182, 4.006, -14.367], [-5.754, 2.301, -14.321], [-0.62, 3.182, -14.193], [-7.026, 1.153, -12.668], [-2.569, 2.866, -12.378], [-4.119, 4.727, -12.295], [-6.11, 3.263, -12.146], [-4.563, 1.506, -12.106], [-1.679, 0.116, -11.854], [-0.551, 2.888, -11.162], [-6.026, 5.209, -11.065], [-6.475, 1.718, -10.002], [-3.795, 3.002, -10.007], [-3.935, 0.302, -9.94], [-0.132, 4.854, -9.72], [-1.375, 1.491, -9.544], [-5.769, 2.694, -7.823], [-3.849, 4.214, -7.743], [-1.917, 2.718, -7.614], [-7.673, 4.036, -7.578], [-5.747, 1.389, -5.827], [-1.936, 1.337, -5.737], [-3.858, 0.005, -5.755], [0.022, 0.033, -5.75], [-3.846, 4.08, -3.846], [0.0, 4.08, -3.846], [-1.923, 2.72, -3.846], [-5.77, 2.72, -3.846], [-1.923, 1.36, -1.923], [-5.77, 1.36, -1.923], [0.0, 0.0, -1.923], [-3.846, 0.0, -1.923], [0.0, 4.08, 0.0], [-3.846, 4.08, 0.0], [-5.77, 2.72, 0.0], [-1.923, 2.72, 0.0], [-5.77, 1.36, 1.923], [-1.923, 1.36, 1.923], [-3.846, 0.0, 1.923], [0.0, 0.0, 1.923], [-3.846, 4.08, 3.846], [0.0, 4.08, 3.846], [-1.923, 2.72, 3.846], [-5.77, 2.72, 3.846], [-1.927, 1.4, 5.796], [-5.782, 1.322, 5.755], [-0.01, -0.011, 5.776], [-3.844, 0.015, 5.755], [-3.876, 4.004, 7.593], [-7.611, 4.028, 7.654], [-1.877, 2.721, 7.785], [-5.74, 2.6, 7.714], [-1.859, 0.199, 8.665], [-4.455, 4.923, 9.716], [-5.563, 1.65, 9.894], [-7.167, 4.198, 10.38], [-0.232, 1.404, 10.675], [-2.863, 1.629, 10.87], [-2.607, 4.624, 11.217], [-4.502, 3.206, 11.251], [-5.011, 0.592, 12.576], [-2.477, 0.558, 13.054], [-0.116, 5.599, 12.826], [-1.199, 2.938, 12.83], [-6.165, 3.381, 12.807], [-4.053, 3.331, 14.582], [-6.558, 4.643, 14.659], [-6.781, 1.78, 15.034], [-4.154, 0.633, 15.083], [-1.499, 5.042, 15.188], [-1.794, 2.233, 15.253], [-0.404, 3.282, 17.351], [-5.496, 5.008, 17.074], [-2.98, 1.364, 17.301], [-0.252, 0.633, 17.226], [-5.402, 2.342, 17.174], [-3.011, 4.002, 17.089], [-6.651, 1.462, 19.403], [-4.143, 3.333, 19.413], [-1.581, 5.202, 19.452], [-6.759, 4.174, 19.469], [-4.11, 0.615, 19.64], [-1.628, 2.415, 19.565]]}, "structure_relaxed_in_r2scan": {"lattice_angstrom": [[0.0, 5.44, 0.0], [-7.693, 0.0, 0.0], [-2.292, -1.636, 36.081]], "species": ["Ni", "Sc", "Sc", "Ni", "Ni", "Sc", "Si", "Si", "Si", "Si", "Ni", "Sc", "Ni", "Ni", "Si", "Sc", "Si", "Si", "Si", "Si", "Si", "Si", "Si", "Si", "Si", "Si", "Si", "Si", "Si", "Si", "Si", "Si", "Si", "Si", "Si", "Si", "Si", "Si", "Si", "Si", "Si", "Si", "Si", "Si", "Si", "Si", "Si", "Si", "Si", "Si", "Si", "Si", "Si", "Si", "Si", "Sc", "Si", "Si", "Sc", "Si", "Si", "Si", "Ni", "Sc", "Ni", "Si", "Sc", "Si", "Sc", "Ni", "Sc", "Ni", "Sc", "Ni", "Sc", "Sc", "Sc", "Ni", "Ni", "Ni", "Sc", "Sc", "Sc", "Ni", "Ni", "Ni"], "cartesian_positions_angstrom": [[-0.559, 0.491, -14.52], [-3.188, 1.224, -14.436], [-5.768, 5.006, -14.464], [-3.284, 3.962, -14.339], [-5.722, 2.338, -14.301], [-0.633, 3.192, -14.225], [-7.051, 1.166, -12.673], [-2.548, 2.863, -12.369], [-4.138, 4.693, -12.286], [-6.076, 3.243, -12.158], [-4.538, 1.486, -12.077], [-1.711, 0.12, -11.831], [-0.504, 2.927, -11.165], [-6.047, 5.206, -11.071], [-6.503, 1.706, -9.996], [-3.762, 2.974, -10.003], [-3.955, 0.284, -9.929], [-0.132, 4.88, -9.706], [-1.346, 1.517, -9.555], [-5.759, 2.683, -7.814], [-3.866, 4.224, -7.746], [-1.918, 2.723, -7.61], [-7.673, 4.036, -7.573], [-5.753, 1.392, -5.824], [-1.943, 1.339, -5.742], [-3.865, 0.006, -5.756], [0.02, 0.035, -5.747], [-3.846, 4.08, -3.846], [0.0, 4.08, -3.846], [-1.923, 2.72, -3.846], [-5.77, 2.72, -3.846], [-1.923, 1.36, -1.923], [-5.77, 1.36, -1.923], [0.0, 0.0, -1.923], [-3.846, 0.0, -1.923], [0.0, 4.08, 0.0], [-3.846, 4.08, 0.0], [-5.77, 2.72, 0.0], [-1.923, 2.72, 0.0], [-5.77, 1.36, 1.923], [-1.923, 1.36, 1.923], [-3.846, 0.0, 1.923], [0.0, 0.0, 1.923], [-3.846, 4.08, 3.846], [0.0, 4.08, 3.846], [-1.923, 2.72, 3.846], [-5.77, 2.72, 3.846], [-1.923, 1.413, 5.787], [-5.771, 1.326, 5.755], [0.0, -0.008, 5.77], [-3.833, 0.009, 5.758], [-3.854, 4.002, 7.614], [-7.603, 4.043, 7.659], [-1.851, 2.71, 7.777], [-5.725, 2.606, 7.722], [-1.844, 0.207, 8.744], [-4.438, 4.938, 9.747], [-5.541, 1.664, 9.926], [-7.163, 4.206, 10.41], [-0.204, 1.383, 10.705], [-2.919, 1.614, 10.874], [-2.63, 4.626, 11.3], [-4.526, 3.23, 11.282], [-5.016, 0.587, 12.598], [-2.496, 0.602, 13.105], [-0.127, 5.584, 12.837], [-1.205, 2.914, 12.828], [-6.183, 3.366, 12.834], [-4.063, 3.331, 14.6], [-6.54, 4.68, 14.647], [-6.789, 1.789, 15.054], [-4.15, 0.641, 15.093], [-1.495, 5.035, 15.191], [-1.818, 2.221, 15.24], [-0.401, 3.282, 17.346], [-5.496, 5.029, 17.094], [-2.977, 1.421, 17.284], [-0.275, 0.629, 17.24], [-5.423, 2.349, 17.22], [-3.013, 4.058, 17.122], [-6.704, 1.466, 19.436], [-4.175, 3.298, 19.448], [-1.628, 5.179, 19.445], [-6.737, 4.196, 19.458], [-4.142, 0.586, 19.614], [-1.656, 2.403, 19.575]]}}, {"contact_face": "(111)", "contact_strains_percent": [-0.2, -2.2], "area_angstrom2": 83.7, "formula": "Ni36Sc37Si100", "electron_barrier_eV": 0.14, "hole_barrier_eV": 0.98, "interface_energy_J_per_m2": -0.43, "depth_of_the_deepest_atom_whose_bonding_differs_from_the_bulks_angstrom": 3.9, "k_mesh": [4, 4, 1], "largest_force_eV_per_angstrom": 0.081, "relaxation_settled": true, "thickest_mixed_layer_angstrom": 3.2, "contact_atoms": 73, "contact_atoms_over_3.6_angstrom_from_the_semiconductors": 35, "structure_from_the_learned_potential": {"lattice_angstrom": [[-7.693, 0.0, 0.0], [-3.846, -10.879, 0.0], [3.653, 5.624, 36.529]], "species": ["Ni", "Ni", "Ni", "Ni", "Ni", "Sc", "Sc", "Sc", "Sc", "Sc", "Ni", "Ni", "Ni", "Si", "Ni", "Ni", "Si", "Si", "Sc", "Si", "Si", "Si", "Si", "Sc", "Ni", "Si", "Sc", "Sc", "Sc", "Si", "Si", "Si", "Si", "Si", "Si", "Si", "Si", "Si", "Si", "Si", "Si", "Si", "Si", "Si", "Si", "Si", "Si", "Si", "Si", "Si", "Si", "Si", "Si", "Si", "Si", "Si", "Si", "Si", "Si", "Si", "Si", "Si", "Si", "Si", "Si", "Si", "Si", "Si", "Si", "Si", "Si", "Si", "Si", "Si", "Si", "Si", "Si", "Si", "Si", "Si", "Si", "Si", "Si", "Si", "Si", "Si", "Si", "Si", "Si", "Si", "Si", "Si", "Si", "Si", "Si", "Si", "Si", "Si", "Si", "Si", "Si", "Si", "Si", "Si", "Si", "Si", "Si", "Si", "Si", "Sc", "Si", "Si", "Si", "Si", "Si", "Si", "Si", "Sc", "Ni", "Si", "Ni", "Si", "Si", "Si", "Ni", "Si", "Ni", "Ni", "Sc", "Sc", "Sc", "Sc", "Sc", "Ni", "Ni", "Ni", "Ni", "Ni", "Sc", "Sc", "Sc", "Sc", "Sc", "Ni", "Ni", "Ni", "Ni", "Ni", "Sc", "Sc", "Sc", "Sc", "Sc", "Ni", "Ni", "Ni", "Ni", "Ni", "Sc", "Sc", "Sc", "Sc", "Sc", "Ni", "Ni", "Ni", "Ni", "Ni", "Sc", "Sc", "Sc", "Sc", "Sc"], "cartesian_positions_angstrom": [[-2.526, -1.296, -15.661], [-6.012, -3.763, -15.531], [-10.382, -10.448, -15.381], [-6.278, -8.425, -15.584], [-2.22, -5.895, -14.872], [-7.105, -6.076, -14.702], [-7.962, -1.874, -14.457], [-3.665, -8.084, -14.218], [-3.412, -3.3, -14.259], [-8.019, -10.37, -14.028], [-5.144, -10.318, -14.168], [-4.603, -5.449, -13.838], [-5.572, -1.661, -13.421], [-6.158, -3.884, -13.299], [-8.494, -4.178, -13.311], [-8.48, -7.54, -13.244], [-6.29, -8.528, -13.277], [-10.77, -10.702, -13.059], [-2.613, -5.854, -12.166], [-9.817, -8.769, -11.958], [-7.547, -5.71, -11.958], [-5.311, -6.641, -12.08], [-4.056, -1.396, -11.787], [-1.754, -0.052, -11.808], [-4.552, -3.6, -11.682], [-2.144, -2.961, -11.752], [-7.141, -2.381, -11.263], [-7.344, -8.086, -10.78], [-4.035, -8.041, -10.158], [-3.799, -5.347, -9.713], [-3.883, -0.241, -9.685], [-9.574, -9.662, -9.693], [-5.638, -3.954, -9.611], [-7.652, -0.176, -9.634], [-7.609, -5.263, -9.62], [-1.878, -3.977, -9.575], [-5.787, -9.83, -9.338], [-7.695, -6.776, -7.786], [-9.604, -8.172, -7.799], [-3.822, -6.747, -7.738], [-5.771, -8.153, -7.689], [-3.856, -1.377, -7.632], [-5.752, -2.724, -7.632], [-7.66, -1.366, -7.621], [-1.916, -2.672, -7.643], [-9.614, -9.49, -5.802], [-5.758, -9.508, -5.754], [-5.772, -4.106, -5.756], [-1.915, -4.088, -5.774], [-7.694, -5.46, -5.794], [-3.842, -5.445, -5.768], [-3.844, 0.033, -5.764], [0.012, 0.026, -5.748], [-7.693, -6.8, -3.846], [-3.846, -6.8, -3.846], [-3.846, -1.36, -3.846], [-7.693, -1.36, -3.846], [-5.77, -2.72, -3.846], [-1.923, -2.72, -3.846], [-5.77, -8.159, -3.846], [-9.616, -8.159, -3.846], [-5.77, -4.08, -1.923], [-1.923, -4.08, -1.923], [-5.77, -9.519, -1.923], [-9.616, -9.519, -1.923], [-3.846, 0.0, -1.923], [0.0, 0.0, -1.923], [-3.846, -5.44, -1.923], [-7.693, -5.44, -1.923], [-3.846, -1.36, 0.0], [-7.693, -1.36, 0.0], [-3.846, -6.8, 0.0], [-7.693, -6.8, 0.0], [-5.77, -8.159, 0.0], [-9.616, -8.159, 0.0], [-1.923, -2.72, 0.0], [-5.77, -2.72, 0.0], [-5.77, -9.519, 1.923], [-9.616, -9.519, 1.923], [-1.923, -4.08, 1.923], [-5.77, -4.08, 1.923], [-3.846, -5.44, 1.923], [-7.693, -5.44, 1.923], [0.0, 0.0, 1.923], [-3.846, 0.0, 1.923], [-3.846, -6.8, 3.846], [-7.693, -6.8, 3.846], [-7.693, -1.36, 3.846], [-3.846, -1.36, 3.846], [-1.923, -2.72, 3.846], [-5.77, -2.72, 3.846], [-9.616, -8.159, 3.846], [-5.77, -8.159, 3.846], [-1.934, -4.155, 5.668], [-5.774, -4.054, 5.806], [-9.618, -9.496, 5.807], [-5.764, -9.554, 5.725], [0.002, -0.02, 5.812], [-3.848, 0.006, 5.781], [-7.677, -5.446, 5.781], [-3.879, -5.446, 5.771], [-1.953, -2.878, 7.557], [-5.782, -8.194, 7.611], [-3.893, -6.827, 7.68], [-7.645, -6.788, 7.725], [-5.758, -2.682, 7.738], [-7.765, -1.427, 7.735], [-3.818, -1.351, 7.709], [-9.631, -8.165, 7.793], [-1.991, -5.329, 9.069], [-5.818, -9.297, 9.647], [-7.724, -10.722, 9.642], [-3.991, -10.888, 9.675], [-9.74, -9.52, 9.733], [-5.522, -3.787, 9.796], [-7.004, -5.719, 9.861], [-4.478, -6.045, 9.922], [-2.14, -2.114, 9.977], [-5.788, -7.421, 11.054], [-3.45, -4.289, 11.253], [-8.705, -4.555, 11.294], [-7.446, -2.556, 11.557], [-4.203, -9.083, 11.726], [-8.073, -6.864, 11.717], [-5.031, -2.662, 11.67], [-3.601, -0.792, 11.8], [-0.997, -0.527, 11.778], [-9.543, -8.672, 11.803], [-3.05, -6.673, 12.424], [-6.207, -4.875, 12.582], [-6.223, -0.22, 12.609], [-6.76, -9.167, 12.689], [-2.232, -2.659, 13.01], [-3.852, -4.626, 13.757], [-7.45, -2.475, 13.817], [-3.703, -9.026, 13.917], [-7.532, -6.977, 13.931], [-3.828, -0.297, 14.032], [-8.864, -4.895, 14.525], [-5.05, -2.49, 14.664], [-1.199, -0.281, 14.643], [-5.135, -6.96, 14.704], [-9.024, -8.944, 14.78], [-2.639, -6.829, 15.517], [-6.382, -4.716, 15.395], [-2.5, -2.538, 15.597], [-6.368, -0.335, 15.469], [-6.426, -9.068, 15.495], [-3.796, -0.326, 16.554], [-3.842, -9.07, 16.59], [-7.652, -6.893, 16.602], [-3.824, -4.679, 16.459], [-7.657, -2.571, 16.445], [-8.959, -9.066, 17.557], [-5.121, -6.872, 17.443], [-8.964, -4.706, 17.144], [-5.069, -2.528, 17.531], [-1.227, -0.395, 17.325], [-2.518, -2.502, 18.336], [-6.364, -0.428, 18.262], [-6.37, -9.111, 18.376], [-2.588, -6.862, 18.299], [-6.358, -4.667, 18.301], [-3.815, -0.436, 19.241], [-3.839, -8.894, 19.339], [-7.712, -7.037, 19.33], [-3.909, -4.613, 19.35], [-7.609, -2.554, 19.309], [-8.943, -4.724, 19.89], [-5.208, -2.505, 20.339], [-0.937, -0.288, 20.152], [-9.036, -9.231, 20.173], [-5.241, -6.769, 20.206]]}, "structure_relaxed_in_r2scan": {"lattice_angstrom": [[-7.693, 0.0, 0.0], [-3.846, -10.879, 0.0], [3.67, 5.59, 36.578]], "species": ["Ni", "Ni", "Ni", "Ni", "Ni", "Sc", "Sc", "Sc", "Sc", "Sc", "Ni", "Ni", "Ni", "Si", "Ni", "Ni", "Si", "Si", "Sc", "Si", "Si", "Si", "Si", "Sc", "Ni", "Si", "Sc", "Sc", "Sc", "Si", "Si", "Si", "Si", "Si", "Si", "Si", "Si", "Si", "Si", "Si", "Si", "Si", "Si", "Si", "Si", "Si", "Si", "Si", "Si", "Si", "Si", "Si", "Si", "Si", "Si", "Si", "Si", "Si", "Si", "Si", "Si", "Si", "Si", "Si", "Si", "Si", "Si", "Si", "Si", "Si", "Si", "Si", "Si", "Si", "Si", "Si", "Si", "Si", "Si", "Si", "Si", "Si", "Si", "Si", "Si", "Si", "Si", "Si", "Si", "Si", "Si", "Si", "Si", "Si", "Si", "Si", "Si", "Si", "Si", "Si", "Si", "Si", "Si", "Si", "Si", "Si", "Si", "Si", "Si", "Sc", "Si", "Si", "Si", "Si", "Si", "Si", "Si", "Sc", "Ni", "Si", "Ni", "Si", "Si", "Si", "Ni", "Si", "Ni", "Ni", "Sc", "Sc", "Sc", "Sc", "Sc", "Ni", "Ni", "Ni", "Ni", "Ni", "Sc", "Sc", "Sc", "Sc", "Sc", "Ni", "Ni", "Ni", "Ni", "Ni", "Sc", "Sc", "Sc", "Sc", "Sc", "Ni", "Ni", "Ni", "Ni", "Ni", "Sc", "Sc", "Sc", "Sc", "Sc", "Ni", "Ni", "Ni", "Ni", "Ni", "Sc", "Sc", "Sc", "Sc", "Sc"], "cartesian_positions_angstrom": [[-2.486, -1.347, -15.702], [-6.011, -3.757, -15.538], [-10.395, -10.504, -15.425], [-6.297, -8.39, -15.632], [-2.227, -5.905, -14.948], [-7.147, -6.065, -14.717], [-7.932, -1.853, -14.483], [-3.698, -8.063, -14.251], [-3.407, -3.282, -14.243], [-8.011, -10.38, -14.034], [-5.149, -10.318, -14.201], [-4.612, -5.434, -13.861], [-5.549, -1.661, -13.453], [-6.159, -3.89, -13.295], [-8.479, -4.118, -13.272], [-8.494, -7.59, -13.299], [-6.293, -8.531, -13.325], [-10.761, -10.694, -13.094], [-2.603, -5.833, -12.226], [-9.841, -8.771, -11.994], [-7.563, -5.729, -12.009], [-5.328, -6.668, -12.134], [-4.038, -1.372, -11.794], [-1.726, -0.045, -11.838], [-4.533, -3.573, -11.718], [-2.122, -2.939, -11.722], [-7.077, -2.28, -11.328], [-7.355, -8.105, -10.861], [-4.014, -8.019, -10.174], [-3.78, -5.357, -9.715], [-3.903, -0.236, -9.705], [-9.605, -9.656, -9.714], [-5.66, -3.971, -9.669], [-7.672, -0.189, -9.603], [-7.631, -5.3, -9.631], [-1.883, -3.98, -9.565], [-5.795, -9.798, -9.365], [-7.703, -6.793, -7.776], [-9.614, -8.177, -7.793], [-3.835, -6.742, -7.723], [-5.775, -8.171, -7.667], [-3.865, -1.375, -7.646], [-5.754, -2.752, -7.666], [-7.654, -1.373, -7.599], [-1.911, -2.672, -7.642], [-9.614, -9.489, -5.798], [-5.766, -9.52, -5.744], [-5.773, -4.102, -5.762], [-1.918, -4.085, -5.773], [-7.694, -5.461, -5.793], [-3.845, -5.444, -5.76], [-3.853, 0.021, -5.766], [0.016, 0.024, -5.738], [-7.693, -6.8, -3.846], [-3.846, -6.8, -3.846], [-3.846, -1.36, -3.846], [-7.693, -1.36, -3.846], [-5.77, -2.72, -3.846], [-1.923, -2.72, -3.846], [-5.77, -8.159, -3.846], [-9.616, -8.159, -3.846], [-5.77, -4.08, -1.923], [-1.923, -4.08, -1.923], [-5.77, -9.519, -1.923], [-9.616, -9.519, -1.923], [-3.846, 0.0, -1.923], [0.0, 0.0, -1.923], [-3.846, -5.44, -1.923], [-7.693, -5.44, -1.923], [-3.846, -1.36, 0.0], [-7.693, -1.36, 0.0], [-3.846, -6.8, 0.0], [-7.693, -6.8, 0.0], [-5.77, -8.159, 0.0], [-9.616, -8.159, 0.0], [-1.923, -2.72, 0.0], [-5.77, -2.72, 0.0], [-5.77, -9.519, 1.923], [-9.616, -9.519, 1.923], [-1.923, -4.08, 1.923], [-5.77, -4.08, 1.923], [-3.846, -5.44, 1.923], [-7.693, -5.44, 1.923], [0.0, 0.0, 1.923], [-3.846, 0.0, 1.923], [-3.846, -6.8, 3.846], [-7.693, -6.8, 3.846], [-7.693, -1.36, 3.846], [-3.846, -1.36, 3.846], [-1.923, -2.72, 3.846], [-5.77, -2.72, 3.846], [-9.616, -8.159, 3.846], [-5.77, -8.159, 3.846], [-1.935, -4.145, 5.659], [-5.779, -4.044, 5.805], [-9.611, -9.498, 5.799], [-5.759, -9.552, 5.722], [0.011, -0.024, 5.815], [-3.846, 0.007, 5.775], [-7.683, -5.439, 5.781], [-3.88, -5.44, 5.765], [-1.946, -2.869, 7.55], [-5.793, -8.177, 7.599], [-3.891, -6.825, 7.668], [-7.632, -6.75, 7.743], [-5.761, -2.689, 7.747], [-7.766, -1.406, 7.749], [-3.817, -1.348, 7.692], [-9.616, -8.166, 7.778], [-2.043, -5.311, 9.044], [-5.835, -9.246, 9.659], [-7.716, -10.705, 9.625], [-4.039, -10.835, 9.679], [-9.753, -9.514, 9.716], [-5.502, -3.862, 9.778], [-7.026, -5.713, 9.921], [-4.465, -6.106, 9.956], [-2.143, -2.116, 9.996], [-5.809, -7.426, 11.101], [-3.481, -4.305, 11.26], [-8.735, -4.597, 11.275], [-7.474, -2.598, 11.649], [-4.246, -9.139, 11.873], [-8.084, -6.864, 11.803], [-5.058, -2.657, 11.605], [-3.61, -0.808, 11.777], [-0.98, -0.583, 11.747], [-9.579, -8.7, 11.801], [-3.075, -6.693, 12.384], [-6.178, -4.874, 12.604], [-6.226, -0.235, 12.619], [-6.826, -9.184, 12.684], [-2.271, -2.676, 13.008], [-3.85, -4.638, 13.791], [-7.535, -2.415, 13.903], [-3.621, -8.993, 14.008], [-7.421, -6.948, 13.987], [-3.848, -0.328, 14.012], [-8.852, -4.888, 14.533], [-5.076, -2.504, 14.662], [-1.21, -0.242, 14.641], [-5.083, -6.961, 14.718], [-8.984, -8.922, 14.767], [-2.596, -6.84, 15.554], [-6.367, -4.706, 15.436], [-2.494, -2.533, 15.577], [-6.346, -0.329, 15.51], [-6.418, -9.021, 15.529], [-3.795, -0.325, 16.556], [-3.82, -9.068, 16.634], [-7.635, -6.888, 16.623], [-3.814, -4.692, 16.47], [-7.663, -2.546, 16.507], [-8.958, -9.087, 17.556], [-5.113, -6.859, 17.483], [-8.97, -4.712, 17.155], [-5.072, -2.544, 17.472], [-1.231, -0.373, 17.347], [-2.522, -2.498, 18.334], [-6.353, -0.427, 18.309], [-6.373, -9.097, 18.408], [-2.546, -6.877, 18.308], [-6.399, -4.68, 18.324], [-3.802, -0.434, 19.267], [-3.81, -8.899, 19.372], [-7.692, -7.014, 19.394], [-3.906, -4.645, 19.269], [-7.632, -2.56, 19.429], [-8.976, -4.72, 19.939], [-5.191, -2.57, 20.336], [-0.964, -0.282, 20.181], [-9.018, -9.219, 20.207], [-5.196, -6.789, 20.228]]}}, {"contact_face": "(100)", "contact_strains_percent": [5.9, -0.2], "area_angstrom2": 62.8, "formula": "Ni30Sc27Si77", "electron_barrier_eV": 0.17, "hole_barrier_eV": 0.95, "interface_energy_J_per_m2": -0.47, "rough_electron_barriers_at_the_semiconductors_upper_and_lower_faces_from_the_field_in_its_middle_eV": [-0.17, 0.5], "depth_of_the_deepest_atom_whose_bonding_differs_from_the_bulks_angstrom": 4.0, "k_mesh": [4, 4, 1], "largest_force_eV_per_angstrom": 0.085, "relaxation_settled": true, "thickest_mixed_layer_angstrom": 4.3, "contact_atoms": 57, "contact_atoms_over_3.6_angstrom_from_the_semiconductors": 28, "structure_from_the_learned_potential": {"lattice_angstrom": [[3.846, 5.44, 0.0], [-7.693, 5.44, 0.0], [0.533, -1.733, 36.901]], "species": ["Ni", "Ni", "Ni", "Ni", "Ni", "Ni", "Sc", "Sc", "Sc", "Sc", "Sc", "Sc", "Ni", "Ni", "Si", "Si", "Si", "Ni", "Si", "Ni", "Ni", "Si", "Ni", "Si", "Sc", "Si", "Si", "Si", "Si", "Si", "Si", "Si", "Si", "Si", "Si", "Si", "Si", "Si", "Si", "Si", "Si", "Si", "Si", "Si", "Si", "Si", "Si", "Si", "Si", "Si", "Si", "Si", "Si", "Si", "Si", "Si", "Si", "Si", "Si", "Si", "Si", "Si", "Si", "Si", "Si", "Si", "Si", "Si", "Si", "Si", "Si", "Si", "Si", "Si", "Si", "Si", "Si", "Si", "Si", "Si", "Si", "Si", "Si", "Si", "Si", "Sc", "Sc", "Ni", "Si", "Si", "Si", "Ni", "Si", "Si", "Ni", "Ni", "Ni", "Si", "Si", "Si", "Ni", "Si", "Si", "Si", "Sc", "Sc", "Sc", "Sc", "Sc", "Sc", "Ni", "Ni", "Ni", "Ni", "Ni", "Ni", "Sc", "Sc", "Sc", "Sc", "Sc", "Sc", "Ni", "Ni", "Ni", "Ni", "Ni", "Ni", "Sc", "Sc", "Sc", "Sc", "Sc", "Sc"], "cartesian_positions_angstrom": [[1.25, 7.209, -16.032], [-3.61, 10.562, -15.976], [-5.578, 7.952, -15.93], [-0.608, 4.372, -15.954], [-1.22, 8.869, -15.704], [-3.08, 6.186, -15.697], [-0.712, 6.474, -14.318], [-2.702, 3.889, -14.232], [-3.605, 8.496, -14.175], [-5.432, 5.76, -14.151], [2.557, 6.11, -14.094], [0.737, 3.475, -13.813], [-1.313, 8.685, -12.969], [-2.849, 6.275, -12.925], [0.511, 1.367, -12.291], [0.406, 7.696, -12.14], [-1.141, 4.792, -12.032], [-1.329, 2.503, -11.875], [2.802, 4.14, -11.864], [-5.048, 7.256, -11.787], [1.006, 5.609, -11.736], [-4.143, 4.881, -11.749], [-6.547, 4.819, -11.623], [-2.812, 7.967, -11.422], [0.558, 3.198, -10.271], [-1.796, 1.444, -9.885], [-0.112, 5.755, -9.701], [-3.823, 10.784, -9.657], [-5.62, 6.563, -9.638], [-2.094, 6.917, -9.454], [-3.737, 5.271, -9.455], [-1.866, 2.684, -7.795], [-0.006, 4.184, -7.756], [1.924, 2.727, -7.748], [-3.872, 9.54, -7.668], [-1.974, 8.199, -7.558], [-3.817, 3.951, -7.589], [-1.932, 6.777, -5.725], [-5.785, 6.809, -5.799], [-1.886, 1.384, -5.806], [-3.849, 5.431, -5.762], [-0.007, 0.01, -5.758], [0.024, 5.469, -5.775], [-3.846, 4.08, -3.846], [-3.846, 9.519, -3.846], [0.0, 4.08, -3.846], [-1.923, 8.159, -3.846], [1.923, 2.72, -3.846], [-1.923, 2.72, -3.846], [-1.923, 6.8, -1.923], [-5.77, 6.8, -1.923], [-1.923, 1.36, -1.923], [-3.846, 5.44, -1.923], [0.0, 0.0, -1.923], [0.0, 5.44, -1.923], [-3.846, 4.08, 0.0], [-3.846, 9.519, 0.0], [0.0, 4.08, 0.0], [-1.923, 8.159, 0.0], [1.923, 2.72, 0.0], [-1.923, 2.72, 0.0], [-1.923, 6.8, 1.923], [-5.77, 6.8, 1.923], [-1.923, 1.36, 1.923], [-3.846, 5.44, 1.923], [0.0, 0.0, 1.923], [0.0, 5.44, 1.923], [-3.846, 4.08, 3.846], [-3.846, 9.519, 3.846], [0.0, 4.08, 3.846], [-1.923, 8.159, 3.846], [1.923, 2.72, 3.846], [-1.923, 2.72, 3.846], [-1.864, 6.795, 5.72], [-5.821, 6.832, 5.8], [-1.928, 1.292, 5.734], [-3.842, 5.561, 5.688], [0.014, -0.066, 5.824], [-0.008, 5.363, 5.822], [-1.738, 8.225, 7.565], [-3.78, 4.225, 7.561], [-2.013, 2.71, 7.618], [-3.766, 9.356, 7.754], [1.759, 2.696, 7.75], [-0.187, 4.109, 7.861], [1.987, 5.52, 8.264], [-3.731, 6.713, 8.684], [-5.241, 4.553, 9.385], [-2.457, 4.461, 9.66], [-1.133, 7.472, 9.712], [-6.199, 6.78, 9.816], [-0.311, 5.209, 9.868], [-2.504, 1.897, 9.988], [-3.655, 10.05, 10.086], [-0.533, 1.162, 10.811], [-2.456, 6.258, 11.015], [-3.739, 3.306, 11.148], [-4.391, 7.901, 11.191], [-0.433, 3.342, 11.188], [1.624, 4.999, 11.168], [-2.312, 8.748, 11.378], [-4.649, 5.415, 11.44], [-0.829, 7.088, 12.441], [-2.444, 4.55, 12.559], [-6.386, 7.225, 12.968], [-4.282, 9.939, 13.192], [-2.002, 1.957, 13.158], [-3.3, 6.944, 13.588], [0.059, 4.736, 13.534], [-4.883, 4.015, 13.756], [-0.796, 6.997, 14.859], [-2.441, 4.594, 14.879], [-0.106, 2.565, 15.124], [1.922, 5.491, 15.186], [-5.209, 6.188, 15.27], [-3.102, 8.958, 15.345], [-2.888, 6.666, 16.603], [-0.323, 4.882, 16.556], [-5.474, 8.532, 16.392], [-4.815, 3.999, 16.716], [-2.353, 2.253, 16.399], [-7.427, 5.819, 16.519], [-3.209, 8.96, 18.121], [-0.654, 7.141, 18.097], [1.896, 5.379, 18.058], [-5.182, 6.274, 18.118], [-2.546, 4.436, 18.073], [-0.011, 2.607, 18.059], [-2.877, 6.664, 19.611], [-0.357, 4.892, 19.559], [-5.465, 8.526, 19.694], [-4.751, 3.956, 19.682], [-2.259, 2.2, 19.517], [-7.364, 5.765, 19.747]]}, "structure_relaxed_in_r2scan": {"lattice_angstrom": [[3.846, 5.44, 0.0], [-7.693, 5.44, 0.0], [0.536, -1.723, 36.853]], "species": ["Ni", "Ni", "Ni", "Ni", "Ni", "Ni", "Sc", "Sc", "Sc", "Sc", "Sc", "Sc", "Ni", "Ni", "Si", "Si", "Si", "Ni", "Si", "Ni", "Ni", "Si", "Ni", "Si", "Sc", "Si", "Si", "Si", "Si", "Si", "Si", "Si", "Si", "Si", "Si", "Si", "Si", "Si", "Si", "Si", "Si", "Si", "Si", "Si", "Si", "Si", "Si", "Si", "Si", "Si", "Si", "Si", "Si", "Si", "Si", "Si", "Si", "Si", "Si", "Si", "Si", "Si", "Si", "Si", "Si", "Si", "Si", "Si", "Si", "Si", "Si", "Si", "Si", "Si", "Si", "Si", "Si", "Si", "Si", "Si", "Si", "Si", "Si", "Si", "Si", "Sc", "Sc", "Ni", "Si", "Si", "Si", "Ni", "Si", "Si", "Ni", "Ni", "Ni", "Si", "Si", "Si", "Ni", "Si", "Si", "Si", "Sc", "Sc", "Sc", "Sc", "Sc", "Sc", "Ni", "Ni", "Ni", "Ni", "Ni", "Ni", "Sc", "Sc", "Sc", "Sc", "Sc", "Sc", "Ni", "Ni", "Ni", "Ni", "Ni", "Ni", "Sc", "Sc", "Sc", "Sc", "Sc", "Sc"], "cartesian_positions_angstrom": [[1.195, 7.258, -16.023], [-3.575, 10.512, -15.986], [-5.551, 7.938, -15.945], [-0.691, 4.372, -15.95], [-1.233, 8.851, -15.678], [-3.079, 6.184, -15.701], [-0.729, 6.464, -14.31], [-2.718, 3.886, -14.208], [-3.622, 8.478, -14.14], [-5.449, 5.768, -14.143], [2.538, 6.087, -14.121], [0.729, 3.455, -13.869], [-1.307, 8.66, -12.942], [-2.848, 6.25, -12.891], [0.487, 1.367, -12.335], [0.411, 7.679, -12.123], [-1.122, 4.778, -12.017], [-1.335, 2.5, -11.838], [2.766, 4.144, -11.898], [-5.084, 7.265, -11.781], [1.002, 5.604, -11.719], [-4.223, 4.905, -11.747], [-6.611, 4.8, -11.708], [-2.853, 7.965, -11.41], [0.578, 3.192, -10.282], [-1.771, 1.382, -9.875], [-0.112, 5.748, -9.701], [-3.74, 10.826, -9.673], [-5.573, 6.643, -9.559], [-2.095, 6.901, -9.461], [-3.747, 5.278, -9.462], [-1.869, 2.662, -7.799], [-0.018, 4.177, -7.743], [1.948, 2.759, -7.704], [-3.844, 9.569, -7.683], [-1.968, 8.188, -7.559], [-3.811, 3.948, -7.599], [-1.933, 6.777, -5.726], [-5.779, 6.814, -5.79], [-1.884, 1.384, -5.805], [-3.849, 5.425, -5.769], [0.0, 0.01, -5.758], [0.021, 5.469, -5.776], [-3.846, 4.08, -3.846], [-3.846, 9.519, -3.846], [0.0, 4.08, -3.846], [-1.923, 8.159, -3.846], [1.923, 2.72, -3.846], [-1.923, 2.72, -3.846], [-1.923, 6.8, -1.923], [-5.77, 6.8, -1.923], [-1.923, 1.36, -1.923], [-3.846, 5.44, -1.923], [0.0, 0.0, -1.923], [0.0, 5.44, -1.923], [-3.846, 4.08, 0.0], [-3.846, 9.519, 0.0], [0.0, 4.08, 0.0], [-1.923, 8.159, 0.0], [1.923, 2.72, 0.0], [-1.923, 2.72, 0.0], [-1.923, 6.8, 1.923], [-5.77, 6.8, 1.923], [-1.923, 1.36, 1.923], [-3.846, 5.44, 1.923], [0.0, 0.0, 1.923], [0.0, 5.44, 1.923], [-3.846, 4.08, 3.846], [-3.846, 9.519, 3.846], [0.0, 4.08, 3.846], [-1.923, 8.159, 3.846], [1.923, 2.72, 3.846], [-1.923, 2.72, 3.846], [-1.845, 6.81, 5.733], [-5.822, 6.826, 5.791], [-1.943, 1.302, 5.736], [-3.833, 5.56, 5.683], [0.009, -0.063, 5.826], [-0.008, 5.35, 5.82], [-1.742, 8.246, 7.594], [-3.775, 4.259, 7.584], [-2.027, 2.724, 7.655], [-3.782, 9.364, 7.75], [1.75, 2.679, 7.74], [-0.197, 4.102, 7.872], [1.968, 5.509, 8.319], [-3.746, 6.738, 8.754], [-5.25, 4.545, 9.383], [-2.439, 4.485, 9.669], [-1.132, 7.461, 9.751], [-6.189, 6.764, 9.826], [-0.286, 5.206, 9.866], [-2.473, 1.95, 9.998], [-3.686, 10.063, 10.11], [-0.512, 1.197, 10.826], [-2.474, 6.258, 11.043], [-3.737, 3.316, 11.162], [-4.421, 7.911, 11.19], [-0.416, 3.375, 11.232], [1.617, 5.043, 11.187], [-2.335, 8.743, 11.382], [-4.65, 5.41, 11.442], [-0.815, 7.062, 12.422], [-2.444, 4.551, 12.594], [-6.399, 7.152, 13.0], [-4.308, 9.918, 13.204], [-1.982, 1.925, 13.108], [-3.303, 6.96, 13.591], [0.058, 4.718, 13.562], [-4.896, 3.994, 13.732], [-0.849, 6.975, 14.833], [-2.44, 4.63, 14.91], [-0.128, 2.548, 15.129], [1.943, 5.508, 15.204], [-5.199, 6.139, 15.265], [-3.079, 8.97, 15.343], [-2.902, 6.682, 16.592], [-0.31, 4.888, 16.533], [-5.482, 8.522, 16.344], [-4.821, 3.99, 16.695], [-2.343, 2.245, 16.367], [-7.414, 5.816, 16.506], [-3.253, 8.979, 18.111], [-0.648, 7.13, 18.07], [1.936, 5.369, 18.042], [-5.198, 6.297, 18.102], [-2.533, 4.436, 18.024], [0.001, 2.591, 18.041], [-2.876, 6.666, 19.574], [-0.347, 4.892, 19.517], [-5.477, 8.536, 19.7], [-4.762, 3.956, 19.631], [-2.263, 2.206, 19.478], [-7.374, 5.775, 19.756]]}}], "notes_on_the_results": {"notes": ["at electron barriers under 0.11 eV the Fermi level is inside r²SCAN's own conduction band, whose electrons may hold the barrier up", "in all of its cells the two crystals have mixed, so the interface isn't abrupt: the barrier there is that of the mixed layer found, and not of the contact's own crystal and face, and the interface energy includes the heat of that reaction, as far as this thin cell and short search let it go", "the search could add or remove atoms at the chemical potentials given, as if from a reservoir, and the interface energy includes what that gained; had the two crystals been their only source, with pure elements left over, the same cells would give −0.38 J/m², or less if those elements reacted in turn"]}, "run_times": ["structure search with the learned potential PET-MAD, 4 runs (86 to 188 atoms): 445 to 1,130 s each on 16 vCPUs (AMD EPYC, Intel Xeon).", "r²SCAN relaxation in our DFT code, 3 runs (86 to 173 atoms): 66 to 191 s each on 16 vCPUs (AMD EPYC).", "r²SCAN single point in our DFT code (86 atoms): 378 s on 16 vCPUs (AMD EPYC).", "r²SCAN single point in our DFT code, 2 runs (134 to 173 atoms): 194 to 344 s each on 16 vCPUs (AMD EPYC)."]}